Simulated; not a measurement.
{"formula": "Zr5ZnSb3", "space_group": "P6_3/mcm", "property": "surface energy and work function", "of": {"face": "(0 0 0 1)", "terminations": ["Zr2Zn, with Zr3Sb3 at 1.46 Å beneath it as cut", "Zr3Sb3, with Zr2Zn at 1.46 Å beneath it as cut"]}, "method": {"name": "r²SCAN on a slab", "program": "dft", "known_error": "In our r²SCAN tests, work functions were 0.2 eV too low on average and up to 0.7 (37 faces of 16 crystals), and five elements' mean surface energies within 21% of measurement; compounds' are untested."}, "notes": ["The surface stress is rough: in our test on one face of a metal, it went from 0.8 to 1.9 N/m with the mesh and the thickness.", "The cut breaks 21.7 Zr–Zr (2.92 to 3.73 Å), 18.6 Zr–Sb (3.06 to 3.09 Å), 4.6 Zr–Zn (2.73 Å) and 1.5 Zn–Zn (2.92 Å) bonds per nm², for the two new faces together.", "The slab's two sides differ, so its energy and stress are their means, and any pair of numbers is in the order of the terminations.", "The slab is bare and stoichiometric. A learned potential (PET-OMat) chose its cut and starting positions, from which r²SCAN relaxed it, with its middle held. A reconstruction may have been missed, and no other thickness was tried.", "The values leave out spin–orbit coupling."], "values": {"mean_surface_energy_J_per_m2": 1.53, "work_function_eV": [3.23, 3.78], "mean_tensile_surface_stress_averaged_over_directions_N_per_m": 1.8, "outer_atoms_move_out_from_slab_middle_A": [{"Zr": -0.12, "Zn": 0.08}, {"Zr": -0.2, "Sb": 0.09}]}, "structure": {"cell": {"a": 8.635, "c": 5.847}, "sites": [["Zr", "4d", "1/3", "2/3", 0], ["Zr", "6g", 0.2677, 0, 0.25], ["Zn", "2b", 0, 0, 0], ["Sb", "6g", 0.6148, 0, 0.25]], "relaxed_in": "r²SCAN", "starting_structure": "a calculated one from the Materials Project", "slab": {"atoms": 36, "thickness_A": 11.7, "surface_cell": {"a": 8.64, "b": 8.64, "gamma": 120.0}}}, "ground_state": {"method": "r²SCAN", "program": "dft", "energy_above_hull_meV_per_atom": 0, "magnetic_order": "none"}, "notes_on_the_results": {"notes": ["Another cut of this face gives 1.5 J/m².", "Another cut of this face gives 1.51 J/m², as the mean of its two sides."]}, "run_times": {"this_property": ["The learned potential PET-OMat, first guess at the structure, which DFT may not use (18 atoms): 15 s on 4 vCPUs (AMD EPYC).", "The learned potential PET-OMat, screening and relaxations of candidate slabs, 3 runs (at most 112 atoms): from 46 s (1 face) to 2.3 min (11 faces) on 16 vCPUs, summing to 4.1 min.", "r²SCAN relaxation in a fixed cell (36 atoms, 35 k-points, cell with vacuum, 4 steps): 54 s on 4 vCPUs (AMD EPYC).", "r²SCAN relaxation in a fixed cell, 5 runs (cell with vacuum): from 61 s (36 atoms, 25 k-points, 5 steps) to 11 min (108 atoms, 12 k-points, 7 steps) on 16 vCPUs (Intel Xeon), summing to 21 min.", "r²SCAN single point, 9 runs: from 19 s (18 atoms, 588 k-points) to 5.0 min (54 atoms, 42 k-points, cell with vacuum) on 16 vCPUs, summing to 19 min.", "r²SCAN single point, 2 runs: 1.9 min (18 atoms, 630 k-points) and 5.5 min (36 atoms, 336 k-points) on 4 vCPUs.", "Together these used 12 vCPU-hours.", "These runs were for 6 cuts of its faces together."]}}